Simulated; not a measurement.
{"formula": "TiNbPt6", "space_group": "P4/mmm", "property": "electric field gradients and quadrupole couplings", "method": {"name": "r²SCAN", "program": "dft", "known_error": "These runs use the DFT code's usual PAW data, as the ground state did."}, "notes": ["The gradients are for atoms at rest. Vzz is the tensor's principal value of largest size. A coupling is the size of eQVzz/h, for the isotope's tabulated quadrupole moment Q (Stone, IAEA, INDC(NDS)-0833, 2021). A site's number counts its element's sites in the structure's order.", "Spin–orbit coupling is left out, which can move the gradients at and beside Pt. In our tests it moved some heavy elements' by next to nothing, and Bi's in Bi₂Se₃ by over half.", "The gradients are those of the magnetic state, whose order, uneven filling of the orbitals or slight distortion can give a site a gradient or an asymmetry that the structure's symmetry forbids. Where it makes a site's atoms differ, the largest is given. An NQR line leaves out the hyperfine field of that order, which would split it."], "caution": "Some of these results are doubtful; see the notes after them.", "values": {"sites": {"Ti": {"Vzz_1e21_V_per_m2": -0.84, "asymmetry": 0.0, "isotope": "49Ti", "quadrupole_coupling_size_MHz": 4.99, "highest_NQR_line_MHz": 1.07}, "Nb": {"Vzz_1e21_V_per_m2": 0.95, "asymmetry": 0.0, "isotope": "93Nb", "quadrupole_coupling_size_MHz": 7.31, "highest_NQR_line_MHz": 1.22}, "Pt1": {"Vzz_1e21_V_per_m2": -9.86, "asymmetry": 0.0, "Vzz_axis": "along c"}, "Pt2": {"Vzz_1e21_V_per_m2": -4.67, "asymmetry": 0.0, "Vzz_axis": "along c"}, "Pt3": {"Vzz_1e21_V_per_m2": -7.59, "asymmetry": 0.04, "Vzz_axis": "at right angles to c"}}}, "structure": {"cell": {"a": 3.948, "c": 7.901}, "sites": [["Ti", "1a", 0, 0, 0], ["Nb", "1b", 0, 0, 0.5], ["Pt", "1c", 0.5, 0.5, 0], ["Pt", "1d", 0.5, 0.5, 0.5], ["Pt", "4i", 0, 0.5, 0.2483]], "relaxed_in": "r²SCAN", "starting_structure": "a calculated one from the Alexandria database"}, "ground_state": {"method": "r²SCAN", "program": "dft", "energy_above_hull_meV_per_atom": 80, "magnetic_order": "antiferromagnetic", "kind_of_order_is_decided_in_this_method": false}, "notes_on_the_results": {"notes": ["By Löwdin's projections in the DFT code, Pt1's d orbitals hold 8.98 electrons, and dxy + dx²−y² − (dxz + dyz)/2 − dz² is −0.01, with z along the axis of Vzz; Pt2's d orbitals hold 8.93 electrons, and dxy + dx²−y² − (dxz + dyz)/2 − dz² is −0.05, with z along the axis of Vzz; Pt3's d orbitals hold 8.95 electrons, and dxy + dx²−y² − (dxz + dyz)/2 − dz² is −0.03, with z along the axis of Vzz. These counts move charge from anions to cations, so they compare only between sites with like neighbours, and to about 0.03 electron. A positive imbalance makes Vzz more positive, but uneven p orbitals, which aren't counted, often outweigh it.", "The gradient at Pt1, Pt2 and Pt3 is what is left of large parts that cancel.", "At Ti and Nb, a coarser mesh of k-points may change the gradient by up to a quarter, or by 0.04 × 10²¹ V/m² where it is small.", "We haven't compared a gradient at Pt1, Pt2 and Pt3 with measurement, so the known error doesn't cover it.", "The remaining notes are on the crystal's structure and ground state.", "The magnetic order is undecided, since the lowest states are too close to rank with confidence. DFT often gives a metal weak moments that the real one lacks, so this one's may not be real."]}, "run_times": {"this_property": ["r²SCAN single point with electric field gradients (16 atoms, 768 k-points, spin-polarised): 90 s on 16 vCPUs (Intel Xeon).", "r²SCAN single point with electric field gradients on a coarser k-mesh as a check (16 atoms, 392 k-points, spin-polarised): 3.6 min on 4 vCPUs (Intel Xeon).", "r²SCAN single point (16 atoms, 392 k-points, spin-polarised): 61 s on 16 vCPUs (Intel Xeon).", "Together these used 55 vCPU-minutes."]}}